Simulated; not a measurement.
{"formula": "Ti6MoRu", "space_group": "I4/mmm", "property": "electric field gradients and quadrupole couplings", "method": {"name": "r²SCAN", "program": "dft", "known_error": "In our tests on 74 crystals, none a known magnet or with a U, 83 quadrupole couplings lay typically 10% from the measured ones, but small ones can be far off, and in four salts with nearly degenerate d orbitals Fe's Mössbauer splittings were mostly 1.6 to 3 times too large."}, "notes": ["The gradients are for atoms at rest. Vzz is the tensor's principal value of largest size. A coupling is the size of eQVzz/h, for the isotope's tabulated quadrupole moment Q (Stone, IAEA, INDC(NDS)-0833, 2021). A site's number counts its element's sites in the structure's order.", "The gradients are those of the magnetic state, whose order, uneven filling of the orbitals or slight distortion can give a site a gradient or an asymmetry that the structure's symmetry forbids. Where it makes a site's atoms differ, the largest is given. An NQR line leaves out the hyperfine field of that order, which would split it.", "The remaining notes are on the crystal's structure and ground state.", "r²SCAN can give a metal moments that are too large, or that the real one lacks, and can choose the wrong order."], "caution": "Some of these results are doubtful; see the notes after them.", "structure": {"cell": {"a": 4.432, "c": 13.267}, "sites": [["Ti", "4e", 0, 0, 0.2486], ["Ti", "8g", 0, 0.5, 0.1114], ["Mo", "2a", 0, 0, 0], ["Ru", "2b", 0, 0, 0.5]], "relaxed_in": "r²SCAN", "starting_structure": "a calculated one from the Alexandria database"}, "values": {"sites": {"Ti1": {"Vzz_1e21_V_per_m2": -0.22, "asymmetry": 0.0, "Vzz_axis": "along c", "isotope": "49Ti", "quadrupole_coupling_size_MHz": 1.29, "highest_NQR_line_MHz": 0.276}, "Ti2": {"Vzz_1e21_V_per_m2": 0.33, "asymmetry": 0.37, "Vzz_axis": "along c (towards a neighbouring Ti)", "isotope": "49Ti", "quadrupole_coupling_size_MHz": 1.96, "highest_NQR_line_MHz": 0.413}, "Mo": {"Vzz_1e21_V_per_m2": 0.96, "asymmetry": 0.0, "isotope": "95Mo", "quadrupole_coupling_size_MHz": 0.513, "highest_NQR_line_MHz": 0.154}, "Ru": {"Vzz_1e21_V_per_m2": 1.53, "asymmetry": 0.0, "isotope": "101Ru", "quadrupole_coupling_size_MHz": 17.0, "highest_NQR_line_MHz": 5.1}}}, "ground_state": {"method": "r²SCAN", "program": "dft", "energy_above_hull_meV_per_atom": 50, "magnetic_order": "antiferromagnetic"}, "notes_on_the_results": {"notes": ["At Mo and Ru, a coarser mesh of k-points may change the gradient by up to a quarter, or by 0.04 × 10²¹ V/m² where it is small."]}, "run_times": {"this_property": ["r²SCAN single point with electric field gradients, 2 runs (8 atoms, spin-polarised): 62 s (1,600 k-points) and 2.4 min (3,087 k-points) on 16 vCPUs (AMD EPYC)."]}}